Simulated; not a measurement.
{"formula": "Y5Mg3", "space_group": "P4/mmm", "property": "magnetic ground state among collinear orders", "method": {"name": "r²SCAN", "program": "dft", "known_error": "On metals with no moment on V to Ni or in an f shell in our tests, it told rightly whether a magnet has a net moment or is an antiferromagnet in 4 of 7, gave moments to 7 of 18 that have no magnetic order, and made weak magnets' moments several times too large. Its competing phases and elements may have used any of our builds. Put on one zero, their energies agreed within 0.13 meV per atom in nine of ten, but about one magnetic run in fifty ended in another state."}, "notes": ["The moments are spins alone, and a site's is that within a sphere whose radius is about 0.4 of its atom's shortest bond.", "A label such as Y1 counts that element's sites, in the structure's order.", "r²SCAN can give a metal moments that are too large, or that the real one lacks, and can choose the wrong order."], "caution": "Some of these results are doubtful; see the notes after them.", "structure": {"cell": {"a": 3.776, "c": 16.499}, "sites": [["Y", "1a", 0, 0, 0], ["Y", "2g", 0, 0, 0.2373], ["Y", "2h", 0.5, 0.5, 0.3816], ["Mg", "1b", 0, 0, 0.5], ["Mg", "2h", 0.5, 0.5, 0.1171]], "relaxed_in": "r²SCAN", "starting_structure": "a calculated one from the Alexandria database"}, "values": {"magnetic_order": "antiferromagnetic", "kind_of_order_is_decided_in_this_method": false, "net_moment_μB_per_formula_unit": 0.0, "site_moments_μB": {"Y1": [0.12, -0.12], "Y2": [0.29, -0.29], "Y3": [0.27, -0.27]}, "list_of_orders": [{"order": "parallel spins on Y2 and Y3 with Y1 opposed", "energy_meV_per_magnetic_atom": 0}, {"order": "spins opposed in none of the Y2–Y3 pairs at 3.58 Å, all of the Y1–Y2 pairs at 3.96 Å and all of the Y3–Y3 pairs at 4.02 Å", "energy_meV_per_magnetic_atom": 0.7}, {"order": "spins opposed in none of the Y2–Y3 pairs at 3.58 Å, half of the Y1–Y2 pairs at 3.96 Å and none of the Y3–Y3 pairs at 4.02 Å", "energy_meV_per_magnetic_atom": 3.0}]}, "ground_state": {"method": "r²SCAN", "program": "dft", "energy_above_hull_meV_per_atom": 9}, "notes_on_the_results": {"notes": ["By their coarse meshes of k-points, the list's energies can be several meV off.", "The magnetic order is undecided, since the lowest states are too close to rank with confidence. One of them has a net moment of 1.9 μB per formula unit, and the values are for another. Spins are parallel out to 3.78 Å, and opposed in all of the Y3–Y3 pairs at 3.91 Å and in none of the Y2–Y2 pairs at 5.34 Å.", "This is the lowest state found from 19 collinear starts. The list's distances and energies, per magnetic atom, are from rougher runs with fewer k-points, on the structure relaxed from parallel spins. The order that ends lowest has none of Y2–Y3 at 3.58 Å and all of Y3–Y3 at 4.02 Å opposed. With the two compared states relaxed and with the full k-points, this state lies 1.2 meV per magnetic atom below parallel spins. The list leaves out further states, from +7.0 up. The atoms that count as magnetic here are 4/5 of the Y."]}}